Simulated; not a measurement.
{"formula": "Zn2GeS4", "space_group": "I-42m", "property": "electronic permittivity and Born charges", "method": {"name": "HSE06 perturbation theory, with the ions held, on the structure from r²SCAN", "program": "dft", "known_error": "In our tests of HSE06 on 19 crystals without moments, the electronic permittivity was typically 2% from the measured one, and at worst 35% too low."}, "notes": ["The indices and the reflectance, at normal incidence, hold well below the gap and above the vibrations, and the polarisability is by Clausius and Mossotti's relation. A single permittivity is a mean over directions, and the single index and the reflectance follow from the mean electronic permittivity. The principal indices are listed lowest first, and the birefringence is their spread.", "Tensors have x along a and y in the plane of a and b, and a Born tensor is that of the atom at its site's listed position, with a row for each direction of the field.", "The structure's stability wasn't tested in HSE06.", "The remaining notes are on the crystal's structure and ground state.", "The gap in r²SCAN is typically 20 to 30% too narrow, by our tests."], "caution": "Some of these results are doubtful; see the notes after them.", "structure": {"cell": {"a": 5.456, "c": 9.988}, "sites": [["Zn", "4d", 0, 0.5, 0.25], ["Ge", "2a", 0, 0, 0], ["S", "8i", 0.2445, 0.2445, 0.1179]], "relaxed_in": "r²SCAN", "starting_structure": "a calculated one from the Materials Project"}, "values": {"electronic_permittivity": 5.16, "refractive_index": 2.27, "principal_refractive_indices": [2.259, 2.259, 2.298], "birefringence": 0.039, "reflectance_below_the_gap": 0.151, "electronic_polarisability_Å3_per_formula_unit": 20.6, "electronic_permittivity_tensor": [[5.1, 0, 0], [0, 5.1, 0], [0, 0, 5.28]], "born_charges_e": [{"site": "Zn", "mean": 2.05, "tensor": [[2.09, 0.42, 0], [-0.42, 2.09, 0], [0, 0, 1.96]]}, {"site": "Ge", "mean": 2.87, "tensor": [[2.66, 0, 0], [0, 2.66, 0], [0, 0, 3.28]]}, {"site": "S", "mean": -1.74, "tensor": [[-1.71, 0.2, -0.43], [0.2, -1.71, -0.43], [-0.44, -0.44, -1.8]]}]}, "ground_state": {"method": "r²SCAN", "program": "dft", "energy_above_hull_meV_per_atom": 7, "magnetic_order": "none"}, "notes_on_the_results": {"notes": ["Those differ slightly, which adds to the error of any difference between the runs, and can by itself fail a check.", "The field's k-mesh was a little too coarse. So HSE06's response is corrected by two thirds of the change that r²SCAN shows from that mesh to a converged one, since HSE06's electronic permittivity changed by about that share in our tests. Uncorrected, the mean electronic permittivity is 5.02."]}, "run_times": {"this_property": ["HSE06 single point (7 atoms, 32 k-points): 9 s on 16 vCPUs (Intel Xeon).", "HSE06 DFPT permittivity and Born charges with their ground state (7 atoms, 32 k-points): 3.7 min on 16 vCPUs (AMD EPYC).", "r²SCAN DFPT permittivity and Born charges with their ground state (7 atoms, 32 k-points): 46 s on 4 vCPUs (Intel Xeon).", "r²SCAN DFPT permittivity and Born charges with their ground state (7 atoms, 5×5×5 k-mesh, further k-points of its own for the field's response): 35 s on 4 vCPUs (Intel Xeon Platinum 8259CL).", "Together these used 67 vCPU-minutes."]}}